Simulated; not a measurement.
{"formula": "C16H20O3", "space_group": "P-1", "property": "electric field gradients and quadrupole couplings", "method": {"name": "r²SCAN+rVV10", "program": "dft", "known_error": "In our tests on 74 crystals, 83 quadrupole couplings of various elements lay typically 10% from the measured ones, and within 25% four times in five, though small ones can be far off."}, "notes": ["The gradients are for atoms at rest. Vzz is the tensor's principal value of largest size. A coupling is the size of eQVzz/h, for the isotope's tabulated quadrupole moment Q (Stone, IAEA, INDC(NDS)-0833, 2021). A site's number counts its element's sites in the structure's order.", "Our tests had no ²H. Where water or a CH₃, NH₃ or NH₄ group turns, a measured coupling is an average, and can be far smaller.", "The remaining notes are on the crystal's structure and ground state.", "In a crystal of molecules, the gap in r²SCAN+rVV10 was typically 35 to 45% narrower than by G₀W₀ in our tests."], "caution": "Some of these results are doubtful; see the notes after them.", "values": {"sites": {"C1": {"Vzz_1e21_V_per_m2": 4.46, "asymmetry": 0.24}, "C2": {"Vzz_1e21_V_per_m2": 2.18, "asymmetry": 0.44}, "C3": {"Vzz_1e21_V_per_m2": 1.62, "asymmetry": 0.46}, "C4": {"Vzz_1e21_V_per_m2": 2.96, "asymmetry": 0.08}, "C5": {"Vzz_1e21_V_per_m2": 1.55, "asymmetry": 0.53}, "C6": {"Vzz_1e21_V_per_m2": -3.59, "asymmetry": 0.01}, "C7": {"Vzz_1e21_V_per_m2": 0.78, "asymmetry": 0.5}, "C8": {"Vzz_1e21_V_per_m2": -0.83, "asymmetry": 0.58}, "C9": {"Vzz_1e21_V_per_m2": 0.89, "asymmetry": 0.33}, "C10": {"Vzz_1e21_V_per_m2": 2.76, "asymmetry": 0.33}, "C11": {"Vzz_1e21_V_per_m2": 0.65, "asymmetry": 0.49}, "C12": {"Vzz_1e21_V_per_m2": 1.8, "asymmetry": 0.23}, "C13": {"Vzz_1e21_V_per_m2": 4.72, "asymmetry": 0.32}, "C14": {"Vzz_1e21_V_per_m2": 4.7, "asymmetry": 0.2}, "C15": {"Vzz_1e21_V_per_m2": 2.82, "asymmetry": 0.27}, "C16": {"Vzz_1e21_V_per_m2": 1.23, "asymmetry": 0.11}, "H1": {"Vzz_1e21_V_per_m2": 2.87, "asymmetry": 0.08, "isotope": "2H", "quadrupole_coupling_size_MHz": 0.199, "highest_NQR_line_MHz": 0.153}, "H2": {"Vzz_1e21_V_per_m2": 2.81, "asymmetry": 0.03, "isotope": "2H", "quadrupole_coupling_size_MHz": 0.194, "highest_NQR_line_MHz": 0.147}, "H3": {"Vzz_1e21_V_per_m2": 2.78, "asymmetry": 0.04, "isotope": "2H", "quadrupole_coupling_size_MHz": 0.192, "highest_NQR_line_MHz": 0.146}, "H4": {"Vzz_1e21_V_per_m2": 2.78, "asymmetry": 0.02, "isotope": "2H", "quadrupole_coupling_size_MHz": 0.192, "highest_NQR_line_MHz": 0.145}, "H5": {"Vzz_1e21_V_per_m2": 2.8, "asymmetry": 0.02, "isotope": "2H", "quadrupole_coupling_size_MHz": 0.193, "highest_NQR_line_MHz": 0.146}, "H6": {"Vzz_1e21_V_per_m2": 2.81, "asymmetry": 0.02, "isotope": "2H", "quadrupole_coupling_size_MHz": 0.195, "highest_NQR_line_MHz": 0.147}, "H7": {"Vzz_1e21_V_per_m2": 2.83, "asymmetry": 0.08, "isotope": "2H", "quadrupole_coupling_size_MHz": 0.196, "highest_NQR_line_MHz": 0.15}, "H8": {"Vzz_1e21_V_per_m2": 2.8, "asymmetry": 0.03, "isotope": "2H", "quadrupole_coupling_size_MHz": 0.193, "highest_NQR_line_MHz": 0.147}, "H9": {"Vzz_1e21_V_per_m2": 2.65, "asymmetry": 0.02, "isotope": "2H", "quadrupole_coupling_size_MHz": 0.183, "highest_NQR_line_MHz": 0.138}, "H10": {"Vzz_1e21_V_per_m2": 2.79, "asymmetry": 0.04, "isotope": "2H", "quadrupole_coupling_size_MHz": 0.193, "highest_NQR_line_MHz": 0.146}, "H11": {"Vzz_1e21_V_per_m2": 2.79, "asymmetry": 0.02, "isotope": "2H", "quadrupole_coupling_size_MHz": 0.193, "highest_NQR_line_MHz": 0.146}, "H12": {"Vzz_1e21_V_per_m2": 2.81, "asymmetry": 0.03, "isotope": "2H", "quadrupole_coupling_size_MHz": 0.194, "highest_NQR_line_MHz": 0.147}, "H13": {"Vzz_1e21_V_per_m2": 2.84, "asymmetry": 0.03, "isotope": "2H", "quadrupole_coupling_size_MHz": 0.196, "highest_NQR_line_MHz": 0.149}, "H14": {"Vzz_1e21_V_per_m2": 2.63, "asymmetry": 0.1, "isotope": "2H", "quadrupole_coupling_size_MHz": 0.182, "highest_NQR_line_MHz": 0.141}, "H15": {"Vzz_1e21_V_per_m2": 2.93, "asymmetry": 0.08, "isotope": "2H", "quadrupole_coupling_size_MHz": 0.202, "highest_NQR_line_MHz": 0.156}, "H16": {"Vzz_1e21_V_per_m2": 2.73, "asymmetry": 0.08, "isotope": "2H", "quadrupole_coupling_size_MHz": 0.188, "highest_NQR_line_MHz": 0.145}, "H17": {"Vzz_1e21_V_per_m2": 2.71, "asymmetry": 0.09, "isotope": "2H", "quadrupole_coupling_size_MHz": 0.187, "highest_NQR_line_MHz": 0.144}, "H18": {"Vzz_1e21_V_per_m2": 2.79, "asymmetry": 0.03, "isotope": "2H", "quadrupole_coupling_size_MHz": 0.193, "highest_NQR_line_MHz": 0.146}, "H19": {"Vzz_1e21_V_per_m2": 2.8, "asymmetry": 0.03, "isotope": "2H", "quadrupole_coupling_size_MHz": 0.193, "highest_NQR_line_MHz": 0.146}, "H20": {"Vzz_1e21_V_per_m2": 3.71, "asymmetry": 0.14, "isotope": "2H", "quadrupole_coupling_size_MHz": 0.256, "highest_NQR_line_MHz": 0.201}, "O1": {"Vzz_1e21_V_per_m2": 16.8, "asymmetry": 0.59, "Vzz_axis": "at 31° to its shortest bond (to C)", "isotope": "17O", "quadrupole_coupling_size_MHz": 10.4, "highest_NQR_line_MHz": 2.95}, "O2": {"Vzz_1e21_V_per_m2": -16.3, "asymmetry": 0.03, "Vzz_axis": "at 90° to its shortest bond (to C)", "isotope": "17O", "quadrupole_coupling_size_MHz": 10.1, "highest_NQR_line_MHz": 3.03}, "O3": {"Vzz_1e21_V_per_m2": -17.1, "asymmetry": 0.95, "Vzz_axis": "at 90° to the line to its nearest atom, an H", "isotope": "17O", "quadrupole_coupling_size_MHz": 10.6, "highest_NQR_line_MHz": 2.82}}}, "structure": {"cell": {"a": 7.992, "b": 8.562, "c": 10.542, "alpha": 69.08, "beta": 79.37, "gamma": 91.15}, "sites": [["C", "2i", -0.0104, 0.2379, 0.41], ["C", "2i", 0.0406, 0.7639, 0.9435], ["C", "2i", 0.0375, 0.2385, 0.2696], ["C", "2i", 0.0828, 0.7509, 0.8148], ["C", "2i", 0.1032, 0.1996, 0.4966], ["C", "2i", 0.1286, 0.2067, 0.0107], ["C", "2i", 0.1672, 0.7446, 0.0352], ["C", "2i", 0.1873, 0.7204, 0.5408], ["C", "2i", 0.1977, 0.5316, 0.616], ["C", "2i", 0.2071, 0.2175, 0.2175], ["C", "2i", 0.2377, 0.7635, 0.3849], ["C", "2i", 0.252, 0.201, 0.0898], ["C", "2i", 0.2755, 0.1698, 0.452], ["C", "2i", 0.3314, 0.163, 0.8341], ["C", "2i", 0.3446, 0.2232, 0.2967], ["C", "2i", 0.4163, 0.409, 0.2492], ["H", "2i", 0.0645, 0.1816, 0.6052], ["H", "2i", 0.1005, 0.4593, 0.5938], ["H", "2i", 0.1322, 0.6283, 0.1263], ["H", "2i", 0.1686, 0.8469, 0.0742], ["H", "2i", 0.1607, 0.6846, 0.3512], ["H", "2i", 0.1781, 0.495, 0.7282], ["H", "2i", 0.2151, 0.7354, 0.7787], ["H", "2i", 0.2254, 0.8945, 0.3251], ["H", "2i", 0.2803, 0.7903, 0.5698], ["H", "2i", 0.295, 0.7396, 0.9795], ["H", "2i", 0.3221, 0.4958, 0.5781], ["H", "2i", 0.3164, 0.4891, 0.2649], ["H", "2i", 0.3713, 0.7408, 0.3592], ["H", "2i", 0.3294, 0.1487, 0.736], ["H", "2i", 0.3825, 0.1801, 0.0551], ["H", "2i", 0.3757, 0.0505, 0.9034], ["H", "2i", 0.4169, 0.2729, 0.8177], ["H", "2i", 0.4753, 0.4523, 0.139], ["H", "2i", 0.5131, 0.4161, 0.3081], ["H", "2i", 0.4887, 0.9367, 0.6443], ["O", "2i", 0.1601, 0.1845, 0.8885], ["O", "2i", 0.3744, 0.1136, 0.5313], ["O", "2i", 0.4802, 0.1299, 0.2683]], "relaxed_in": "r²SCAN+rVV10", "starting_structure": "a measured one from the Crystallography Open Database"}, "ground_state": {"method": "r²SCAN+rVV10", "program": "dft", "energy_above_hull_meV_per_atom": 151, "magnetic_order": "none"}, "notes_on_the_results": {"notes": ["By Löwdin's projections, O1's p orbital along the axis of Vzz holds 1.25 electrons, and the two across it 1.72 each on average; O2's p orbital along the axis of Vzz holds 1.85 electrons, and the two across it 1.46 each on average; O3's p orbital along the axis of Vzz holds 1.92 electrons, and the two across it 1.50 each on average. These counts move charge from anions to cations, so they compare only between sites with like neighbours, and to about 0.03 electron. In our tests such counts followed large changes of a gradient, but not always those of about 10%.", "Where the asymmetry is near 1, Vzz's sign and axis say little.", "The remaining notes are on the crystal's structure and ground state.", "Its volume ends 9% smaller than in the measured structure from which it began. The calculation leaves out thermal and zero-point expansion."]}, "run_times": {"this_property": ["r²SCAN+rVV10 single point with electric field gradients (78 atoms, 75 k-points): 32 s on 16 vCPUs (AMD EPYC).", "r²SCAN+rVV10 single point (78 atoms, 75 k-points): 50 s on 16 vCPUs (AMD EPYC).", "Together these used 22 vCPU-minutes."]}}